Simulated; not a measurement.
{"material": "amorphous SiO₂/largely crystalline HfO₂ with an oxide layer of 50% Na and 50% Ti", "family": "dipole layers between amorphous silica and largely crystalline hafnia", "design": {"dopant": "Ti", "codopant": "Na", "share": 50}, "added_cations_1e14_per_cm2": {"Na": 3.63, "Ti": 3.63}, "method": "Learned potentials made this structure. NEP89 quenched the two films, and PET-MAD relaxed them, and then, with every mass set to 25 u, melted the middle of the stack at 5000 K, held it at 3200 K for 4.5 ps, cooled it to 1400 K in 9 ps and then to 100 K, and relaxed it. r²SCAN at 500 eV (PAW, Γ point, dipole correction) then relaxed it for up to 12 steps, towards 0.12 eV/Å. Atoms tagged 0 stayed where the potentials put them, and those tagged 2 moved as one body. The undoped stacks' and crystalline oxides' values were calculated beforehand in the DFT code, with the same PAW files. A threshold shift is the vacuum step of a blank, which is the same stack with a layer of HfO₂, less this stack's.", "check_against_measurements": "This method missed its check: for six elements, differences between mean shifts were 0.32 V off, where 0.25 was allowed and predicting no change gives 0.44. That supports a large change's direction, and not its size. The other quantities are unchecked. No measured shift was compared for Na. Measured with Ti alone, in other stacks: about +0.25 V for 1 nm of its oxide (Maeng et al., Applied Physics Letters 96, 082905, 2010).", "limits": "There is no silicon channel, gate metal or fixed charge, and the layer was put at the interface by hand. The potentials have no explicit long-range electrostatics. PET-MAD's energies favour large dipoles more than r²SCAN's do, so it probably exaggerates differences between layers. The slab's free faces can set its gap. The melt's height is fixed by an assumed volume for each oxide, which the added thickness mostly repeats.", "note": "This is one small glass. Its step scatters from glass to glass by 0.6 to 1.2 V, depending on the layer, so only the mean of many is a prediction. A state's shares are as the DFT code divides it among the atoms, and another division would give other shares.", "zero_of_the_shifts": "The blank only adds HfO₂ to HfO₂, which should shift nothing, yet its vacuum step lies 0.26 ± 0.05 V from that of the stack with no layer, for an unknown cause. So the zero of these shifts is unsure by about that much, and those from the blank were mostly more negative than the measured ones.", "threshold_shift_of_all_cells_V": {"mean": -0.97, "standard_error": 0.075, "cells": 127, "mean_from_the_stack_with_no_layer": -0.704}, "r2SCAN": {"vacuum_step_hafnia_less_silica_eV": -1.614, "slab_gap_eV": 1.951, "highest_filled_state_shares": {"Si": 0.06, "O": 0.93, "Hf": 0.0, "Na": 0.01, "Ti": 0.0}, "lowest_empty_state_shares": {"Si": 0.0, "O": 0.22, "Hf": 0.04, "Na": 0.0, "Ti": 0.74}, "threshold_shift_V": 0.088, "largest_force_left_eV_per_angstrom": 0.072, "dopants": {"Na": {"effective_coordination_number": 4.55, "oxygen_bond_angstrom": 2.465, "share_of_its_oxygens_on_Si": 0.7, "share_of_its_oxygens_on_Hf": 0.4}, "Ti": {"effective_coordination_number": 4.3, "oxygen_bond_angstrom": 1.871, "share_of_its_oxygens_on_Si": 0.35, "share_of_its_oxygens_on_Hf": 0.59}}, "Si_O_Si_bridges": 42, "oxygens_on_one_Si": 12, "O_O_bonds": 0}, "structure_from_the_learned_potentials": {"cell_angstrom": [10.5, 10.5, 29.0], "elements": "Si Si O O Si O Si O Si Si O O O O O O Si O O Si O O Si O O O O O Si O O O O Si O O Si Si O O Si O Si Si O O Si Si O O O O O O Si O O O O O O O Si O O Si O Si Si O O Si O O O Hf Hf O Hf Hf O Hf Hf O O O O O O Hf O O O O O O O O O Hf Hf O O O Hf Hf O O O Hf O O O O Hf O Hf O O Hf Hf O Hf Hf Hf Hf O O O O O Hf O Hf O O O O O Hf O O O Hf Na Ti Ti Na O O O O O O Ti Na Ti O O O O Na", "tags": "101011110001111000100001101100000001100111100011101010011100011000010001112212221112122122111221222121121112122221211122121121211122221121211122111111111111111111", "positions_angstrom": [[2.218, 4.475, 14.664], [3.743, 7.962, 6.4], [9.647, 8.98, 10.843], [6.683, 7.696, 8.295], [6.817, 6.998, 15.012], [2.508, 5.734, 15.672], [7.267, 9.986, 12.007], [2.716, 5.615, 9.43], [7.82, 4.75, 7.453], [2.595, 2.684, 7.729], [5.491, 1.182, 6.566], [3.524, 0.286, 13.518], [3.376, 4.609, 13.449], [6.081, 0.223, 12.95], [6.624, 10.03, 10.499], [7.615, 5.301, 8.971], [2.109, 6.927, 8.709], [10.08, 1.79, 8.565], [6.426, 6.615, 10.804], [6.416, 6.373, 9.179], [4.412, 10.348, 8.528], [3.906, 3.559, 8.048], [4.159, 0.345, 6.992], [2.326, 3.076, 15.528], [7.335, 8.451, 12.439], [9.396, 4.462, 7.289], [4.75, 2.538, 12.775], [4.39, 0.715, 10.95], [6.806, 7.455, 6.683], [1.114, 6.364, 7.577], [6.284, 1.548, 9.062], [2.072, 2.208, 9.165], [2.573, 7.153, 5.547], [4.028, 4.717, 9.169], [5.128, 5.672, 8.516], [0.716, 4.704, 14.087], [10.491, 8.815, 9.553], [6.64, 1.864, 7.497], [7.368, 5.939, 6.427], [2.247, 2.864, 11.984], [0.685, 2.469, 11.999], [10.223, 3.709, 11.687], [9.851, 0.395, 13.524], [9.496, 8.738, 6.755], [3.752, 9.564, 6.1], [1.523, 3.654, 7.056], [4.664, 0.914, 12.536], [0.812, 1.172, 9.42], [4.264, 4.157, 10.737], [0.493, 5.216, 5.36], [8.794, 6.2, 12.251], [6.892, 3.44, 7.22], [0.236, 1.771, 13.409], [9.544, 8.254, 8.316], [1.056, 6.641, 5.985], [8.202, 7.849, 14.96], [0.936, 10.11, 9.062], [0.489, 1.252, 10.983], [3.296, 7.754, 7.964], [2.926, 1.389, 6.838], [8.011, 1.134, 7.1], [1.235, 7.713, 9.809], [3.657, 3.612, 12.16], [10.473, 7.84, 5.802], [5.292, 7.533, 6.067], [9.605, 1.288, 7.071], [10.063, 10.273, 6.69], [5.422, 0.354, 9.732], [0.107, 3.94, 6.352], [7.954, 8.522, 6.213], [10.096, 2.412, 5.963], [7.306, 6.863, 12.17], [3.223, 5.869, 19.764], [9.344, 0.401, 15.042], [1.908, 4.091, 21.823], [8.627, 0.59, 23.205], [4.356, 4.159, 19.55], [4.626, 7.596, 21.63], [3.38, 0.592, 23.215], [6.041, 2.342, 22.105], [3.535, 7.16, 17.61], [6.577, 2.317, 18.171], [9.804, 0.494, 19.503], [9.878, 4.094, 21.619], [3.468, 2.322, 19.342], [9.877, 0.593, 21.623], [4.676, 2.345, 23.581], [8.574, 9.304, 19.939], [4.626, 0.596, 21.627], [0.794, 5.842, 22.105], [0.601, 5.88, 19.918], [8.69, 8.074, 17.782], [6.554, 6.273, 13.528], [9.875, 7.593, 21.62], [1.907, 7.594, 21.825], [0.113, 2.335, 19.848], [9.925, 2.345, 23.579], [7.485, 9.343, 23.629], [7.484, 5.838, 23.634], [3.532, 7.45, 15.65], [6.041, 9.342, 22.107], [7.296, 9.943, 16.586], [4.894, 2.259, 16.624], [2.234, 2.342, 23.64], [7.029, 5.737, 18.185], [7.081, 9.435, 18.561], [5.793, 5.828, 19.973], [2.235, 9.343, 23.639], [5.91, 2.455, 19.989], [3.379, 7.592, 23.217], [7.156, 0.592, 21.813], [4.626, 4.1, 21.629], [1.906, 0.592, 21.827], [5.634, 9.305, 20.065], [0.794, 2.342, 22.108], [3.104, 4.191, 17.839], [8.984, 9.241, 16.135], [0.475, 9.66, 13.501], [9.926, 9.338, 23.579], [8.63, 7.588, 23.206], [9.811, 4.203, 19.336], [7.483, 2.34, 23.628], [4.142, 0.434, 19.524], [4.494, 7.526, 19.472], [0.793, 9.341, 22.108], [9.847, 7.674, 19.433], [7.157, 4.092, 21.814], [0.921, 7.678, 17.961], [8.162, 3.712, 18.232], [0.396, 4.513, 17.732], [7.153, 7.59, 21.821], [3.379, 4.092, 23.216], [9.925, 5.839, 23.576], [8.629, 4.089, 23.204], [8.084, 0.986, 18.639], [0.659, 9.415, 19.907], [4.676, 5.843, 23.591], [5.577, 0.417, 18.185], [2.233, 5.843, 23.636], [1.891, 5.819, 18.173], [3.149, 9.175, 19.302], [2.403, 9.17, 15.966], [4.678, 9.345, 23.586], [6.039, 5.84, 22.112], [0.228, 7.666, 12.164], [9.579, 4.695, 13.102], [2.221, 9.6, 14.117], [6.27, 4.051, 14.451], [6.921, 5.838, 16.135], [8.508, 3.832, 14.079], [8.622, 5.984, 19.411], [2.78, 8.014, 13.729], [6.115, 7.624, 18.218], [0.016, 10.255, 17.606], [1.686, 9.499, 17.996], [10.158, 2.976, 15.687], [3.209, 2.463, 17.135], [2.641, 0.65, 17.743], [8.602, 0.286, 12.492], [5.431, 7.865, 15.267], [5.709, 4.222, 18.048], [5.47, 10.483, 15.47]]}, "structure_after_r2SCAN": {"cell_angstrom": [10.5, 10.5, 29.0], "elements": "Si Si O O Si O Si O Si Si O O O O O O Si O O Si O O Si O O O O O Si O O O O Si O O Si Si O O Si O Si Si O O Si Si O O O O O O Si O O O O O O O Si O O Si O Si Si O O Si O O O Hf Hf O Hf Hf O Hf Hf O O O O O O Hf O O O O O O O O O Hf Hf O O O Hf Hf O O O Hf O O O O Hf O Hf O O Hf Hf O Hf Hf Hf Hf O O O O O Hf O Hf O O O O O Hf O O O Hf Na Ti Ti Na O O O O O O Ti Na Ti O O O O Na", "tags": "101011110001111000100001101100000001100111100011101010011100011000010001112212221112122122111221222121121112122221211122121121211122221121211122111111111111111111", "positions_angstrom": [[2.008, 4.714, 14.462], [3.743, 7.962, 6.4], [9.706, 9.033, 10.851], [6.683, 7.696, 8.295], [6.648, 7.184, 14.859], [2.23, 5.989, 15.46], [7.126, 10.103, 11.975], [2.71, 5.608, 9.419], [7.82, 4.75, 7.453], [2.595, 2.684, 7.729], [5.491, 1.182, 6.566], [3.352, 0.454, 13.417], [3.265, 4.795, 13.352], [5.939, 0.322, 12.919], [6.481, 10.034, 10.488], [7.615, 5.301, 8.971], [2.109, 6.927, 8.709], [10.08, 1.79, 8.565], [6.345, 6.682, 10.766], [6.416, 6.373, 9.179], [4.412, 10.348, 8.528], [3.906, 3.559, 8.048], [4.159, 0.345, 6.992], [2.018, 3.325, 15.327], [7.284, 8.573, 12.378], [9.396, 4.462, 7.289], [4.643, 2.663, 12.798], [4.324, 0.889, 10.898], [6.806, 7.455, 6.683], [1.114, 6.364, 7.577], [6.284, 1.548, 9.062], [2.072, 2.208, 9.165], [2.573, 7.153, 5.547], [4.028, 4.717, 9.169], [5.128, 5.672, 8.516], [0.572, 4.962, 13.755], [10.51, 8.817, 9.547], [6.64, 1.864, 7.497], [7.368, 5.939, 6.427], [2.158, 3.004, 11.934], [0.614, 2.548, 11.874], [10.118, 3.717, 11.431], [9.615, 0.641, 13.447], [9.496, 8.738, 6.755], [3.752, 9.564, 6.1], [1.523, 3.654, 7.056], [4.548, 1.052, 12.492], [0.822, 1.155, 9.399], [4.272, 4.189, 10.728], [0.493, 5.216, 5.36], [8.715, 6.325, 12.093], [6.892, 3.44, 7.22], [0.097, 1.948, 13.307], [9.544, 8.254, 8.316], [1.056, 6.641, 5.985], [8.011, 8.061, 14.818], [0.958, 10.102, 9.022], [0.539, 1.231, 10.972], [3.296, 7.754, 7.964], [2.926, 1.389, 6.838], [8.011, 1.134, 7.1], [1.244, 7.716, 9.806], [3.573, 3.73, 12.13], [10.473, 7.84, 5.802], [5.292, 7.533, 6.067], [9.605, 1.288, 7.071], [10.063, 10.273, 6.69], [5.355, 0.414, 9.724], [0.107, 3.94, 6.352], [7.954, 8.522, 6.213], [10.096, 2.412, 5.963], [7.238, 6.996, 12.089], [2.93, 6.159, 19.526], [8.988, 0.779, 14.911], [1.596, 4.384, 21.574], [8.315, 0.883, 22.956], [4.06, 4.444, 19.303], [4.314, 7.889, 21.38], [3.068, 0.885, 22.965], [5.729, 2.635, 21.855], [3.273, 7.425, 17.374], [6.292, 2.597, 17.929], [9.51, 0.785, 19.248], [9.566, 4.388, 21.369], [3.175, 2.6, 19.081], [9.565, 0.886, 21.373], [4.364, 2.639, 23.332], [8.3, 9.6, 19.699], [4.314, 0.889, 21.377], [0.482, 6.135, 21.855], [0.324, 6.174, 19.666], [8.418, 8.354, 17.567], [6.456, 6.398, 13.408], [9.563, 7.887, 21.37], [1.595, 7.887, 21.575], [-0.172, 2.622, 19.608], [9.613, 2.638, 23.329], [7.173, 9.636, 23.379], [7.172, 6.131, 23.384], [3.317, 7.662, 15.416], [5.729, 9.635, 21.857], [7.024, 10.174, 16.351], [4.594, 2.548, 16.405], [1.922, 2.636, 23.391], [6.769, 5.996, 17.998], [6.806, 9.703, 18.319], [5.496, 6.108, 19.741], [1.923, 9.636, 23.39], [5.608, 2.718, 19.742], [3.067, 7.886, 22.967], [6.844, 0.885, 21.564], [4.314, 4.393, 21.38], [1.594, 0.886, 21.577], [5.339, 9.598, 19.811], [0.482, 2.635, 21.859], [2.822, 4.474, 17.61], [8.741, 9.525, 15.924], [0.153, 9.843, 13.595], [9.614, 9.632, 23.33], [8.318, 7.882, 22.956], [9.538, 4.491, 19.097], [7.171, 2.633, 23.378], [3.863, 0.714, 19.271], [4.214, 7.801, 19.224], [0.481, 9.635, 21.858], [9.569, 7.958, 19.189], [6.845, 4.386, 21.565], [0.64, 7.966, 17.694], [7.878, 3.991, 18.042], [0.107, 4.8, 17.484], [6.841, 7.883, 21.572], [3.067, 4.385, 22.966], [9.613, 6.133, 23.326], [8.317, 4.383, 22.954], [7.8, 1.272, 18.386], [0.382, 9.708, 19.659], [4.364, 6.136, 23.341], [5.292, 0.691, 17.924], [1.921, 6.136, 23.386], [1.61, 6.103, 17.926], [2.868, 9.444, 19.071], [2.263, 9.426, 15.778], [4.366, 9.638, 23.336], [5.727, 6.133, 21.863], [0.212, 7.731, 12.253], [9.45, 4.759, 12.808], [1.973, 9.827, 13.978], [6.173, 4.196, 14.274], [6.767, 6.024, 15.972], [8.386, 3.946, 13.841], [8.351, 6.269, 19.212], [2.48, 8.227, 13.545], [5.846, 7.887, 17.99], [-0.261, 10.535, 17.374], [1.417, 9.762, 17.791], [9.915, 3.178, 15.508], [2.916, 2.735, 16.926], [2.368, 0.911, 17.538], [8.448, 0.48, 12.33], [5.223, 7.993, 15.056], [5.425, 4.5, 17.821], [5.096, 10.786, 15.46]]}, "run_times": ["melt and quench of 2 cells with the learned potential PET-MAD, 64 runs (162 atoms): 1,758 to 5,861 s each on 4 vCPUs (AMD EPYC, Intel Xeon).", "r²SCAN relaxation, 127 runs (162 atoms): 90 to 885 s each on 16 vCPUs (AMD EPYC, Intel Xeon).", "HSE06 single point, 4 runs (162 atoms): 445 to 780 s each on 16 vCPUs (AMD EPYC, Intel Xeon)."]}